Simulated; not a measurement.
{"formula": "AuGa2", "space_group": "Fm-3m", "property": "relaxed structure and ground state", "method": {"name": "AM05", "program": "VASP 6.6.1", "in_general": "The crystal is relaxed with density functional theory in VASP, a plane-wave PAW code, using AM05, a GGA functional, with spin. DFT starts from a learned potential's guess (PET-MAD or PET-OMat) where that lies near the starting structure, and from the starting structure too where the guess goes far. A few collinear magnetic orders are tried wherever a moment survives, and the relaxation keeps the starting symmetry unless such an order lowers it. All this is at 0 K, for perfectly ordered crystals, without zero-point energy, spin–orbit coupling, a Hubbard U or long-range dispersion forces. VASP gives the energies, forces and stresses, and our own optimiser moves the atoms and the cell, with the stress corrected for the finite cutoff."}, "structure": {"cell": {"a": 6.077}, "sites": [["Au", "4a", 0, 0, 0], ["Ga", "8c", 0.25, 0.25, 0.25]], "relaxed_in": "AM05", "starting_structure": "a measured one from the Crystallography Open Database", "before_relaxation": {"space_group": "Fm-3m", "cell": {"a": 6.063}, "sites": [["Au", "4a", 0, 0, 0], ["Ga", "8c", 0.25, 0.25, 0.25]]}}, "values": {"volume_Å3_per_atom": 18.71, "density_g_per_cm3": 9.95, "formation_energy_eV_per_atom": -0.246, "band_gap_eV": 0.0, "magnetic_order": "none"}, "measured": ["Measured at an unlisted temperature: a = 6.063 Å (Wyckoff, Crystal Structures, volume 1, 1963; COD 9009000). The relaxed volume is 0.7% larger."], "notes_on_the_results": {"notes": ["Relaxed AuGa₂: space group Fm-3m, 3 atoms in the primitive cell, 18.71 Å³ per atom, 9.95 g/cm³", "Neighbours: Au has 8 Ga at 2.63 Å [cube]. Ga has 4 Au at 2.63 Å and 6 Ga at 3.04 Å.", "Formation energy: −0.246 eV per atom, from fcc Au (space group Fm-3m) and α-Ga (space group Cmce).", "Magnetism: no moments. No lower state came from starting with parallel spins.", "Band gap (AM05): none, so it is a metal. The density of states at the Fermi level, averaged over about 0.1 eV, is 0.30 per eV per atom."]}, "run_times": {"this_calculation": ["VASP, AM05 single point, 3 runs (3 atoms, light settings): from 11 s (432 k-points) to 16 s (432 k-points, spin-polarised) on 16 vCPUs (AMD EPYC), summing to 42 s.", "The learned potential PET-OMat, finite-difference Hessian to precondition DFT's relaxation, 2 runs (3 atoms): 12 s each on 4 vCPUs (AMD EPYC).", "VASP, AM05 relaxation, 2 runs (3 atoms, 3 steps): 40 s (7×7×7 k-mesh) and 65 s (2,000 k-points) on 16 vCPUs (AMD EPYC).", "VASP, AM05 single point with band energies (3 atoms, 9×9×9 k-mesh, bands at 72 k-points): 28 s on 16 vCPUs (AMD EPYC).", "Together these used 48 vCPU-minutes."]}}